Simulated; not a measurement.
{"material": "amorphous Hf₅₁Ta₄₉ oxide", "nominal_atomic_percent": {"Hf": 15.72, "O": 69.18, "Ta": 15.1}, "how_its_cells_were_made": "The learned potential PET-MAD-S 1.6 cooled 6 melts of about 102 atoms (starting temperature 4500 K) at 98 to 99 K/ps, with its pressure corrected to DFT's, to 45% of their starting temperature, and then to 300 K in a few ps. VASP, in r²SCAN+rVV10 without spin, then relaxed each glass's atoms and volume at 0 K. Springs kept the hot anions from pairing. So fast a quench leaves more disorder than a real glass has, and the composition may really crystallise or unmix.", "cells": 6, "density": {"method": "The volume that VASP's r²SCAN+rVV10 gave after the learned potential's quench.", "known_error": "It was 4% from the measured density (root mean square) in 45 oxide glasses and dense films.", "g_per_cm3": 8.66}, "thermal_conductivity": {"method": "Calculated by the harmonic theory of Allen and Feldman, in r²SCAN+rVV10 without spin, by our plane-wave PAW DFT code. That relaxed each cell's atoms again at its volume, to 0.003 eV/Å, and found its force constants by perturbation theory, at 500 eV and Γ. They were interpolated to 4×4×4 wavevectors, with the long-ranged forces of the Born charges. A mode's diffusivity sums its couplings to the others by the heat flux, and we gave that sum's delta function a Gaussian's standard deviation of 1.1 to 1.2 meV, which is four spacings of the lower half of the modes. The modes have Bose–Einstein statistics, and the structure is frozen at every temperature. Anharmonicity, the long free paths of sound waves, any electrons' heat and a film's interfaces are left out.", "known_error": "It usually reads low, and it failed its check on films. For about 55 bulk oxide glasses at room temperature, it gave a median 0.8 of the measured value, and 0.65 to 1.1 for eight in ten. About a quarter of those were measured as diffusivities, which we multiplied by our own heat capacities. For 19 oxide and nitride films the median was 0.8 too, but that range was 0.5 to 1.6, and it predicted the changes between one laboratory's films no better than assuming none. In–Zn and In–Ga–Zn oxides read 0.45 to 0.75, and no oxide of Hf or Zr could be checked. Other temperatures are nearly unchecked, and the cold values can be much lower still, as Si₃N₄'s was at 100 K.", "numerical_tests": "In tests on three to fourteen oxide cells each, other k-points, a higher cutoff or HSE06 moved the value at 300 K by under 2%. Twice the atoms moved Al₂O₃'s by 2%, and SiO₂'s by −1 ± 8%. VASP's force constants, with our own sum, agreed within 3% in two cells.", "cautions": ["Some of these results are doubtful; see the notes after them."], "at_300_k_w_per_m_k": 0.76, "its_standard_error_over_the_cells": 0.02, "by_cell_at_300_k_w_per_m_k": {"1": 0.757, "2": 0.793, "3": 0.798, "4": 0.788, "5": 0.724, "6": 0.702}, "thermal_diffusivity_at_300_k_mm2_per_s": 0.315, "by_temperature_w_per_m_k": {"100 K": 0.377, "150 K": 0.515, "200 K": 0.621, "250 K": 0.701, "300 K": 0.76, "400 K": 0.837, "500 K": 0.882, "600 K": 0.909}, "notes_on_the_results": {"cautions": ["In cell 1, some interpolated modes away from Γ are imaginary, and are left out."]}}, "minimum_thermal_conductivity": {"method": "Cahill and Pohl's formula, for comparison, with the speeds of sound from Voigt's averages of VASP's r²SCAN+rVV10 elastic constants. For those a learned potential proposed how the ions follow a strain.", "known_error": "For about 75 oxides and nitrides, the value at 300 K was a median 1.0 times the measured one, and 0.7 to 1.6 for eight in ten. Such cells' Young's moduli average about a fifth under the measured ones, so the speeds are probably a tenth low.", "longitudinal_and_transverse_speeds_km_per_s": [4.41, 2.31], "at_300_k_w_per_m_k": 0.84, "at_high_temperature_w_per_m_k": 0.92}, "thermodynamics": {"method": "Our harmonic sums over the same r²SCAN+rVV10 modes of our DFT code, at constant volume.", "known_error": "They weren't checked against measurements. They leave out anharmonicity, expansion, the glass transition and the configurational entropy.", "heat_capacity_j_per_g_k": {"100 K": 0.119, "150 K": 0.176, "200 K": 0.22, "250 K": 0.254, "300 K": 0.279, "400 K": 0.312, "500 K": 0.332, "600 K": 0.343}, "vibrational_entropy_at_300_k_j_per_k_and_mole_of_atoms": 20.1, "zero_point_energy_mev_per_atom": 70.4}, "vibrations": {"method": "Our sums over the same harmonic r²SCAN+rVV10 modes and Allen–Feldman diffusivities of our DFT code, with the cells pooled. A participation ratio is 1 where all atoms share a mode's energy equally.", "known_error": "They weren't checked against measurements. In four cells of various glasses, VASP's wavenumbers agreed within about 5 cm⁻¹ (root mean square). So small a cell describes the lowest band poorly, and overstates a localised mode's participation ratio.", "columns": ["per cent of the modes", "their mean diffusivity in mm²/s", "per cent of the conductivity at 300 K", "their mean participation ratio at Γ", "per cent of the infrared intensity at Γ, by the Born charges of every cell"], "by_wavenumber_per_cm": {"0 to 100": [10.5, 0.5, 22.1, 0.24, 0.7], "100 to 200": [18.8, 0.332, 25.6, 0.3, 4.3], "200 to 300": [14.9, 0.253, 14.3, 0.35, 13.3], "300 to 400": [13.2, 0.28, 12.6, 0.33, 21.3], "400 to 500": [12.5, 0.263, 9.7, 0.3, 18.4], "500 to 600": [10.1, 0.257, 6.5, 0.25, 15.1], "600 to 700": [8.3, 0.292, 4.9, 0.24, 13.6], "700 to 800": [5.5, 0.323, 2.8, 0.23, 7.4], "800 to 900": [4.2, 0.207, 1.1, 0.15, 3.8], "900 to 1000": [1.8, 0.133, 0.2, 0.07, 2.1], "1000 to 1100": [0.1, 0.036, 0.0, 0.03, 0.1]}}, "dielectric_response": {"method": "Perturbation theory in r²SCAN+rVV10 by our DFT code, on a shifted 2×2×2 mesh, with the ions' part from the harmonic modes at Γ. One soft mode can dominate that part in a cell, so these are medians over every cell.", "known_error": "These weren't themselves checked against measurements. In 356 oxide cells both constants were a median 2% above those of a method in VASP, whose static constant erred by about 25% against measured oxides. That one was 1.6 to 1.8 times too high for five of nine films with much La or Zr, and only 0.4 to 0.6 of the four highest measured constants, those of Nb₂O₅, SrTa₂O₆, LaLuO₃ and a bismuth borate.", "electronic_dielectric_constant": 4.43, "static_dielectric_constant": 19.2, "mean_born_charges_e": {"Hf": 5.17, "O": -2.46, "Ta": 5.87}}, "run_times": ["r²SCAN+rVV10 relaxation, perturbation theory with a field and Allen–Feldman sums in our DFT code, 6 runs (97 to 104 atoms): 526 to 996 s each on 16 vCPUs (AMD EPYC)."]}